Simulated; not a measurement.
{"formula": "WTe2", "space_group": "P6_3/mmc", "property": "point defect", "of": {"defect": "I on Te's site"}, "method": {"name": "r²SCAN+rVV10 supercell at one k-point, searched from several starting structures in PBEsol, corrected for its size, and set against HSE06's band edges", "program": "VASP 6.6.1, with our DFT code for the band edges and the permittivity, and pydefect 0.10.1 for the correction", "known_error": "Twenty donors' levels were 0.15 eV from measured ones on average, but the seven deeper than 0.1 eV were 0.4 off and the worst 1.4; formation energies were 0.5 eV off for Schottky and Frenkel pairs, nearly all in halides, and a like calculation of neutral oxygen vacancies was 0.8 eV off."}, "notes": ["Charges from +1 to −1 were calculated, in a supercell of 54 atoms whose images lie 10.6 Å apart. There, at one mean-value k-point, away from Γ, VASP relaxed eleven defect structures with PBEsol, and then, with r²SCAN+rVV10, the best at each charge that the defect held. A relaxation stops, often at its first step in the second functional, once it is predicted to gain under 4 meV more in the first or 8 meV in the second, and that gain is counted. One that runs out of steps may have up to 50 meV left. The size correction (after Kumagai and Oba) uses a static permittivity of 8.3 to 18.5 by axis.", "I₂ is taken as no richer than at 1000 K and 1 bar, and all else is at 0 K.", "Only the nearest neighbours are listed, so longer bonds may be left out.", "The remaining notes are on the crystal's structure and ground state.", "A real form can lie above another if it is made at high pressure or temperature. DFT can also misrank two forms, as r²SCAN puts rutile above anatase, and hcp Co above bcc.", "Without spin–orbit coupling, a narrow gap in r²SCAN+rVV10 of a compound of Sb, Te, Hg or Tl can be too wide as well as too narrow.", "With spin–orbit coupling a gap in r²SCAN+rVV10 is usually too narrow, so it needn't be nearer the real one than the gap without."], "caution": "Some of these results are doubtful; see the notes after them.", "structure": {"cell": {"a": 3.539, "c": 14.212}, "sites": [["W", "2c", "1/3", "2/3", 0.25], ["Te", "4f", "1/3", "2/3", 0.6234]], "relaxed_in": "r²SCAN+rVV10", "starting_structure": "a calculated one from the Materials Project"}, "values": {"host_band_gap_eV": 1.24, "stable_charges": [1, 0], "further_charges_may_be_stable": true, "transition_levels": [{"charges": "+1/0", "above_valence_band_eV": null, "below_conduction_band_eV": null}], "formation_energy_with_fermi_level_at_valence_band_top_eV": {"+1": 1.39, "0": null, "-1": 3.84}, "formation_energy_with_fermi_level_in_mid_gap_eV": 2.01, "growth_for_these_energies": {"favours_the_defect": "most", "chemical_potentials_from_elements_at_0_K_eV": {"I": -1.06, "Te": -0.13}, "in_equilibrium_with": ["I₂ gas at 1000 K and 1 bar", "elemental W"]}, "unpaired_electrons": {"+1": 0, "0": 1}}, "ground_state": {"method": "r²SCAN+rVV10", "program": "our DFT code", "energy_above_hull_meV_per_atom": 30, "magnetic_order": "none"}, "notes_on_the_results": {"notes": ["Aligned by the mean electrostatic potential, HSE06's valence-band top lies 0.16 eV below r²SCAN+rVV10's, and its conduction-band bottom 0.11 eV above r²SCAN+rVV10's, whose gap is 0.97 eV with the supercell's settings. These values leave out spin–orbit coupling, which narrows the ground state's gap by 0.19 eV. Unless it is said below, a deep level stays put while those edges move, so its depth changes by that edge's shift.", "It isn't known whether the defect can turn negative.", "At a charge of +1, it has 3 W at 2.73 Å, where Te had 3 W at 2.72 Å. At a charge of 0 the defect has the localised electron. 36% of its orbital is on one W, with 28% in all on two more W nearby. The first W's 5 bonds to Te, of 2.72 Å, change by between −0.06 and +0.03 Å, and its bond to I, of 2.73 Å, lengthens by 0.05 Å. The W moves 0.20 Å relative to those neighbours.", "The following capture's numbers are only for information, and aren't settled, since the energy of one of its two charges isn't. At a charge of 0 the defect can capture a hole from the valence-band top, which frees 1.06 eV. The atoms then move, by 4.6 amu^½ Å in mass-weighted distance, and give 0.22 eV to phonons, so the emission peaks at 0.84 eV. By the forces that set off that motion, the phonons' mean energy is 13 meV, and so the Huang–Rhys factor is 17. That makes the band 0.13 eV wide at half its height in the cold, and 0.25 eV at 300 K. The two states' parabolas cross 0.79 eV up, which is the classical barrier to capture without light. Any error in HSE06's gap passes into these energies.", "At a charge of 0 the electron is loosely trapped. In our tests such ones came out up to 1.1 eV deeper than in HSE06, so that charge's energy and levels aren't settled.", "These numbers aren't settled, and are only for information. With the Fermi level at the valence-band top, the formation energy came out at 2.45 eV at a charge of 0. A localised carrier's energy is from an orbital of the distorted cell without it, and moves with its band edge from r²SCAN to HSE06. Counted from the valence-band top, the runs put the level (+1/0) at 1.06 eV.", "The remaining notes are on the crystal's structure and ground state.", "The crystal lies 30 meV per atom above another structure of this formula, one from the Materials Project in space group Pmn2_1."]}, "run_times": {"this_property": ["Our DFT code, r²SCAN single point, 2 runs (6 atoms): 4 s (98 k-points) and 4 s (363 k-points) on 4 vCPUs (AMD EPYC 9R45).", "Our DFT code, r²SCAN single point with band energies, 4 runs (6 atoms): from 4 s (98 k-points, bands at 24 k-points) to 9 s (128 k-points, bands at 4 k-points) on 4 vCPUs, summing to 25 s.", "Our DFT code, HSE06 single point with band energies (6 atoms, 128 k-points, bands at 2 k-points): 77 s on 16 vCPUs (Intel Xeon).", "Our DFT code, r²SCAN DFPT Γ-point phonons, permittivity and Born charges with their ground state (6 atoms, 243 k-points, further k-points of its own for the field's response): 71 s on 4 vCPUs (AMD EPYC 9R45).", "pydefect, finite-size charge corrections, 13 runs: 2 to 3 s each on 4 vCPUs (Intel Xeon), summing to 32 s.", "Its runs, timed or not, include those on the perfect crystal, and any on an element, but not those behind its hull of competing phases."]}}